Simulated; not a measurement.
{"formula": "RbKSeO3", "space_group": "P-3m1", "property": "spin–orbit splittings at the band edges", "method": {"name": "r²SCAN with spin–orbit coupling", "program": "dft", "known_error": "In our tests on 11 semiconductors with no atom heavier than tellurium, r²SCAN's split-off energies were typically 5% under the measured ones (in Carrier and Wei, arXiv:cond-mat/0403409), while its gaps are usually too narrow, and its spin splittings have had only one test against measurement (Sakano et al., arXiv:1205.3005)."}, "notes": ["The bands, and so the gap, were made self-consistent with spin–orbit coupling, with no atom moved.", "The crystal has an inversion, which with time reversal keeps every level twofold, so no band's spins are split.", "The remaining notes are on the crystal's structure and ground state.", "The gap in r²SCAN is typically 20 to 30% too narrow, by our tests."], "values": {"r²SCAN_gap_without_the_coupling_eV": 4.75, "r²SCAN_gap_with_the_coupling_eV": 4.75, "valence_top_at": "A", "conduction_bottom_at": "K", "valence_spin_splitting_meV": 0, "valence_spin_splitting_coefficient_α_eV_Å": 0, "conduction_spin_splitting_meV": 0, "conduction_spin_splitting_coefficient_α_eV_Å": 0}, "structure": {"cell": {"a": 6.185, "c": 7.173}, "sites": [["Rb", "2d", "1/3", "2/3", 0.1508], ["K", "1a", 0, 0, 0], ["K", "1b", 0, 0, 0.5], ["Se", "2d", "1/3", "2/3", 0.6653], ["O", "6i", 0.1902, 0.8098, 0.7661]], "relaxed_in": "r²SCAN", "starting_structure": "a calculated one from the Open Quantum Materials Database"}, "ground_state": {"method": "r²SCAN", "program": "dft", "energy_above_hull_meV_per_atom": 0, "magnetic_order": "none"}, "notes_on_the_results": {"notes": ["Without the coupling, neither edge is a threefold level that lies clear of the other bands, so no split-off energy is given.", "The remaining notes are on the crystal's structure and ground state.", "The crystal's relaxation began in space group P-3 with 12 atoms in the primitive cell, and ended within 0.03 Å of the higher symmetry of space group P-3m1."]}, "run_times": {"this_property": ["r²SCAN+SOC single point with band energies (12 atoms, 4×4×4 k-mesh, with a search for the band edges over many further k-points): 7 s on 16 vCPUs (Intel Xeon)."]}}